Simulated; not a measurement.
{"formula": "CaNbF6", "space_group": "P-1", "property": "electric field gradients and quadrupole couplings", "method": {"name": "r²SCAN", "program": "dft", "known_error": "In our tests on 74 crystals, none a known magnet or with a U, 83 quadrupole couplings lay typically 10% from the measured ones, but small ones can be far off, and in four salts with nearly degenerate d orbitals Fe's Mössbauer splittings were mostly 1.6 to 3 times too large."}, "notes": ["The gradients are for atoms at rest. Vzz is the tensor's principal value of largest size. A coupling is the size of eQVzz/h, for the isotope's tabulated quadrupole moment Q (Stone, IAEA, INDC(NDS)-0833, 2021). A site's number counts its element's sites in the structure's order.", "The gradients are those of the magnetic state, whose order, uneven filling of the orbitals or slight distortion can give a site a gradient or an asymmetry that the structure's symmetry forbids. Where it makes a site's atoms differ, the largest is given. An NQR line leaves out the hyperfine field of that order, which would split it.", "The remaining notes are on the crystal's structure and ground state.", "The crystal's structure is within 0.1 Å of space group C2/m.", "r²SCAN can choose the wrong magnetic order, or give one to a crystal that really has none."], "caution": "The crystal's structure or ground state is in some doubt; see the notes after the results.", "values": {"sites": {"Ca": {"Vzz_1e21_V_per_m2": 0.198, "asymmetry": 0.04, "isotope": "43Ca", "quadrupole_coupling_size_MHz": 0.195, "highest_NQR_line_MHz": 0.042}, "Nb": {"Vzz_1e21_V_per_m2": -13.7, "asymmetry": 0.02, "Vzz_axis": "at 57° to its shortest bond (to F)", "isotope": "93Nb", "quadrupole_coupling_size_MHz": 106, "highest_NQR_line_MHz": 17.7}, "F1": {"Vzz_1e21_V_per_m2": 6.2, "asymmetry": 0.44}, "F2": {"Vzz_1e21_V_per_m2": 6.19, "asymmetry": 0.44}, "F3": {"Vzz_1e21_V_per_m2": 6.21, "asymmetry": 0.45}}}, "structure": {"cell": {"a": 5.858, "b": 5.866, "c": 5.868, "alpha": 62.59, "beta": 62.58, "gamma": 62.62}, "sites": [["Ca", "1a", 0, 0, 0], ["Nb", "1h", 0.5, 0.5, 0.5], ["F", "2i", 0.2578, 0.7441, 0.2747], ["F", "2i", 0.2614, 0.2718, 0.7525], ["F", "2i", 0.2731, 0.7369, 0.7321]], "relaxed_in": "r²SCAN", "starting_structure": "a guess, made by putting other elements into another crystal's structure, and relaxing or resizing it with learned potentials"}, "ground_state": {"method": "r²SCAN", "program": "dft", "energy_above_hull_meV_per_atom": 28, "magnetic_order": "ferromagnetic", "kind_of_order_is_decided_in_this_method": false}, "notes_on_the_results": {"notes": ["By Löwdin's projections, Nb's d orbitals hold 2.84 electrons, and dxy + dx²−y² − (dxz + dyz)/2 − dz² is −0.66, with z along the axis of Vzz. These counts move charge from anions to cations, so they compare only between sites with like neighbours, and to about 0.03 electron. A positive imbalance makes Vzz more positive, but uneven p orbitals, which aren't counted, often outweigh it.", "The remaining notes are on the crystal's structure and ground state.", "The crystal's relaxation began in space group R-3 with 8 atoms in the primitive cell, and didn't keep that symmetry.", "The magnetic order is undecided, since the lowest states are too close to rank with confidence.", "The gap depends on the order: in r²SCAN and on the same k-points, another state, with opposed spins and no net moment, has a gap that is 0.05 eV wider.", "Without a U, the gap in r²SCAN of a compound with moments on an open d shell can be several times too narrow."]}, "run_times": {"this_property": ["r²SCAN single point with electric field gradients (16 atoms, 126 k-points, spin-polarised): 26 s on 16 vCPUs (AMD EPYC).", "r²SCAN single point (16 atoms, 126 k-points, spin-polarised): 35 s on 16 vCPUs (AMD EPYC).", "Together these used 16 vCPU-minutes."]}}